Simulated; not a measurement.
{"formula": "Ce3AgGeS7", "space_group": "P6_3", "property": "a calculation that gave no result", "of": {"calculation": "harmonic phonons", "settings": {"functional": "r2SCAN", "listed": true}}, "method": {"name": "harmonic phonons, for the crystal as relaxed in r²SCAN", "program": "dft"}, "notes": ["The remaining notes are on the crystal's structure and ground state.", "r²SCAN leaves the 4f electron of trivalent Ce at the Fermi level, which can make an insulator a metal. A partly filled 4f shell has several states in r²SCAN, and a calculation can end in one that is up to 0.1 eV per atom above the lowest.", "r²SCAN can choose the wrong magnetic order, or give one to a crystal that really has none."], "caution": "The crystal's structure or ground state is in some doubt; see the notes after the results.", "structure": {"cell": {"a": 10.391, "c": 5.852}, "sites": [["Ag", "2a", 0, 0, 0], ["Ce", "6c", 0.1265, 0.3595, 0.4456], ["Ge", "2b", "1/3", "2/3", 0.8602], ["S", "2b", "1/3", "2/3", 0.2341], ["S", "6c", 0.0935, 0.2665, 0.9643], ["S", "6c", 0.1089, 0.587, 0.7086]], "relaxed_in": "r²SCAN", "starting_structure": "a calculated one from the Materials Project"}, "ground_state": {"method": "r²SCAN", "program": "dft", "energy_above_hull_meV_per_atom": 0, "magnetic_order": "ferromagnetic", "kind_of_order_is_decided_in_this_method": false}, "notes_on_the_results": {"notes": ["It was stopped before it finished.", "The remaining notes are on the crystal's structure and ground state.", "The magnetic order is undecided, since the lowest states are too close to rank with confidence.", "Beside the open 4f shell of trivalent Ce, the gap in r²SCAN usually opens at the 4f levels, and one of this size was typically a third of HSE06's in our tests."]}, "run_times": {"this_calculation": ["r²SCAN single point, with its SCF unconverged, 176 runs (spin-polarised): from 14 min (24 atoms, 128 k-points) to 3.0 h (48 atoms, 64 k-points) on 16 vCPUs, summing to 253 h.", "r²SCAN single point (24 atoms, 128 k-points, spin-polarised): 15 min on 16 vCPUs (AMD EPYC).", "r²SCAN single point (24 atoms, 128 k-points, spin-polarised): 98 min on 32 vCPUs (AMD EPYC).", "PBEsol+U single point, with its SCF unconverged (24 atoms, 36 k-points, spin-polarised): 9.2 min on 4 vCPUs (AMD EPYC).", "PBEsol+U single point (24 atoms, 36 k-points, spin-polarised): 15 min on 16 vCPUs (AMD EPYC).", "PBEsol+U search for the lowest filling of the orbitals (24 atoms, 12 k-points, spin-polarised, light settings): 14 min on 4 vCPUs (AMD EPYC).", "Together these used 4115 vCPU-hours."]}}